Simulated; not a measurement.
{"material": "amorphous SiO₂/largely crystalline HfO₂ with an oxide layer of 50% Ga and 50% Sc, at 3.6×10¹⁴ cations/cm²", "family": "thinner and thicker dipole layers between amorphous silica and largely crystalline hafnia", "design": {"dopant": "Sc", "codopant": "Ga", "share": 50, "cations": 4}, "added_cations_1e14_per_cm2": {"Ga": 1.81, "Sc": 1.81}, "method": "Learned potentials made this structure. NEP89 quenched the two films, and PET-MAD relaxed them, and then, with every mass set to 25 u, melted the middle of the stack at 5000 K, held it at 3200 K for 4.5 ps, cooled it to 1400 K in 9 ps and then to 100 K, and relaxed it. r²SCAN at 500 eV (PAW, Γ point, dipole correction) then relaxed it for up to 12 steps, towards 0.12 eV/Å. Atoms tagged 0 stayed where the potentials put them, and those tagged 2 moved as one body. The undoped stacks' and crystalline oxides' values were calculated beforehand in the DFT code, with the same PAW files. A threshold shift is the vacuum step of a blank, which is the same stack with a layer of HfO₂, less this stack's. The blank's layer has as many cations as this one. What HSE06 adds to the blank is taken from a blank with eight. No cell was tested for whether bonds still join the silica to the hafnia.", "check_against_measurements": "At this dose the method failed its check. With La, Al and Y, mean shifts from the blank were 0.165 V off, where predicting no shift gives 0.166, though the three came out in the measured order. From the stack with no layer, which wasn't the check's zero, they were 0.05 V off. The measured values were interpolated or scaled from other doses, and the other elements and quantities are unchecked at this one. No measured shift was compared for Ga. Measured with Sc alone, in other stacks: −0.05 V for a whole film of its oxide, with fixed charge taken out (Adachi et al., ECS Transactions 11(4), 157, 2007).", "limits": "There is no silicon channel, gate metal or fixed charge, and the layer was put at the interface by hand. The potentials have no explicit long-range electrostatics. PET-MAD's energies favour large dipoles more than r²SCAN's do, so it probably exaggerates differences between layers. The slab's free faces can set its gap. The melt's height is fixed by an assumed volume for each oxide, which the added thickness mostly repeats.", "note": "This is one small glass. Its step scatters from glass to glass by 0.6 to 1.2 V, depending on the layer, so only the mean of many is a prediction. A state's shares are as the DFT code divides it among the atoms, and another division would give other shares.", "zero_of_the_shifts": "The blank only adds HfO₂ to HfO₂, which should shift nothing, yet its vacuum step lies 0.21 ± 0.05 V from that of the stack with no layer, for an unknown cause. So the zero of these shifts is unsure by about that much, and those from the blank were mostly more negative than the measured ones. This layer's mean shift is negative from the blank and positive from the stack with no layer, so the calculation doesn't show which way it moves a threshold.", "threshold_shift_of_all_cells_V": {"mean": -0.055, "standard_error": 0.077, "cells": 127, "mean_from_the_stack_with_no_layer": 0.153}, "r2SCAN": {"vacuum_step_hafnia_less_silica_eV": -1.742, "slab_gap_eV": 4.2, "highest_filled_state_shares": {"O": 0.96, "Si": 0.0, "Hf": 0.04, "Sc": 0.0, "Ga": 0.0}, "lowest_empty_state_shares": {"O": 0.3, "Si": 0.0, "Hf": 0.26, "Sc": 0.43, "Ga": 0.01}, "threshold_shift_V": -0.733, "largest_force_left_eV_per_angstrom": 0.087, "dopants": {"Ga": {"effective_coordination_number": 4.78, "oxygen_bond_angstrom": 1.917, "share_of_its_oxygens_on_Si": 0.1, "share_of_its_oxygens_on_Hf": 0.9}, "Sc": {"effective_coordination_number": 4.72, "oxygen_bond_angstrom": 2.101, "share_of_its_oxygens_on_Si": 0.3, "share_of_its_oxygens_on_Hf": 0.8}}, "Si_O_Si_bridges": 44, "oxygens_on_one_Si": 8, "O_O_bonds": 0}, "structure_from_the_learned_potentials": {"cell_angstrom": [10.5, 10.5, 28.0], "elements": "O O O O O O Si Si Si O O O Si O Si Si Si Si O O O O O Si O O O Si O O Si O O O Si O O O Si O O Si O O O O O Si Si O Si O O O O O Si O O Si O Si O Si Si Si O O Si O O O O Hf Hf O Hf Hf O O Hf O O O Hf O O O O O O O Hf O Hf O O O O O Hf Hf O O O Hf Hf Hf O Hf O Hf O O O Hf O Hf O O O O O Hf O O O O O Hf O O Hf O Hf O O O Hf O O Hf Hf O O O O Sc Ga O O O Sc Ga", "tags": "1100110000001101000110000111010110110110110000010000101110000101010101111222211212222121212221212122212221121111211212122121111222121111111122121111111111", "positions_angstrom": [[0.081, 5.44, 12.58], [3.544, 5.529, 11.063], [2.245, 6.961, 6.153], [9.739, 0.756, 5.367], [1.367, 1.18, 11.33], [7.18, 10.18, 10.218], [4.377, 3.445, 6.935], [8.325, 4.834, 6.715], [2.793, 5.748, 7.082], [3.972, 4.904, 6.302], [1.731, 2.239, 9.005], [9.006, 8.667, 5.694], [6.628, 9.045, 13.458], [0.56, 6.642, 17.775], [6.05, 4.673, 8.943], [7.834, 0.45, 11.481], [5.438, 9.182, 6.771], [8.047, 7.608, 6.492], [8.058, 1.578, 7.137], [3.071, 3.059, 11.153], [3.821, 7.998, 10.523], [2.16, 9.079, 7.904], [0.265, 2.458, 6.943], [9.608, 6.411, 8.726], [4.755, 3.789, 8.495], [7.023, 3.779, 9.854], [0.744, 3.617, 14.523], [0.285, 10.483, 11.309], [3.973, 8.956, 6.096], [8.407, 4.124, 11.95], [6.451, 1.424, 7.015], [7.076, 1.866, 11.738], [3.463, 4.19, 13.484], [10.213, 9.863, 7.574], [9.828, 4.726, 11.339], [0.37, 3.611, 10.782], [1.187, 9.284, 5.496], [5.596, 6.075, 9.598], [3.919, 4.203, 11.944], [9.506, 5.06, 7.828], [9.494, 5.894, 10.256], [0.185, 5.091, 14.145], [5.422, 9.258, 8.414], [1.712, 4.614, 7.553], [3.032, 2.526, 6.821], [6.487, 8.022, 6.365], [5.645, 2.652, 6.303], [4.042, 6.537, 9.883], [9.346, 2.083, 6.277], [3.34, 6.514, 8.394], [2.411, 8.58, 6.368], [6.914, 4.845, 7.562], [7.726, 10.085, 12.85], [8.411, 7.38, 8.1], [0.569, 9.471, 10.061], [9.357, 0.727, 11.078], [1.638, 2.573, 10.586], [0.404, 7.352, 8.497], [8.251, 6.157, 5.778], [1.647, 2.975, 7.576], [6.047, 0.08, 6.211], [4.354, 9.142, 11.541], [5.942, 1.275, 8.548], [7.0, 3.44, 11.421], [10.173, 9.781, 5.953], [5.78, 10.44, 9.451], [8.738, 3.546, 5.793], [4.644, 10.458, 10.603], [0.667, 8.96, 8.518], [5.574, 3.999, 11.981], [3.455, 9.59, 12.783], [7.352, 7.715, 14.046], [5.724, 8.552, 12.204], [2.022, 4.444, 21.101], [9.02, 4.438, 21.107], [0.271, 0.302, 20.81], [0.276, 7.027, 22.202], [7.436, 6.096, 15.103], [7.559, 1.609, 16.519], [7.274, 5.553, 20.822], [1.418, 7.662, 16.22], [7.274, 0.304, 20.816], [5.525, 5.884, 22.633], [0.255, 3.024, 20.618], [3.772, 1.774, 22.202], [10.423, 8.979, 16.885], [2.021, 0.634, 22.619], [0.253, 9.822, 12.774], [5.519, 3.072, 22.587], [3.212, 7.043, 17.045], [2.031, 8.327, 22.566], [3.79, 8.276, 20.614], [0.267, 1.776, 22.201], [9.107, 4.939, 14.699], [3.781, 7.029, 22.202], [2.082, 1.649, 18.177], [9.026, 8.325, 22.579], [8.0, 6.893, 16.763], [2.027, 5.888, 22.625], [2.014, 3.074, 22.568], [5.526, 9.689, 21.098], [9.318, 5.581, 17.71], [9.022, 0.629, 22.627], [3.775, 0.304, 20.808], [5.531, 8.326, 22.577], [7.343, 2.903, 18.267], [7.28, 8.139, 18.49], [5.525, 4.438, 21.11], [9.027, 9.521, 18.969], [3.682, 2.79, 18.492], [2.088, 4.1, 19.058], [9.076, 0.042, 17.104], [5.517, 0.629, 22.625], [5.504, 1.756, 18.159], [5.47, 4.27, 18.725], [7.27, 1.775, 22.209], [4.125, 9.706, 16.731], [9.022, 9.688, 21.1], [4.498, 1.502, 15.406], [9.029, 5.882, 22.631], [3.78, 3.025, 20.621], [9.27, 1.706, 18.288], [3.778, 5.551, 20.817], [5.792, 0.464, 16.596], [3.544, 3.862, 16.762], [7.856, 4.182, 16.791], [0.038, 3.906, 17.022], [9.013, 3.072, 22.585], [7.268, 3.022, 20.624], [2.024, 9.693, 21.094], [8.873, 6.961, 19.067], [0.272, 5.55, 20.816], [3.899, 8.554, 18.388], [5.51, 7.087, 18.263], [0.534, 2.795, 18.597], [2.198, 1.226, 14.309], [1.978, 9.022, 18.873], [7.334, 9.54, 16.941], [4.655, 5.541, 17.214], [5.614, 9.522, 18.991], [0.27, 8.275, 20.616], [7.278, 7.029, 22.209], [3.601, 10.273, 14.648], [7.28, 8.274, 20.619], [5.716, 9.806, 14.585], [9.99, 0.962, 15.458], [5.618, 5.602, 15.555], [2.878, 3.021, 14.902], [0.707, 0.118, 14.327], [0.86, 6.338, 14.914], [8.948, 4.16, 19.071], [1.86, 9.27, 15.096], [9.407, 3.008, 15.682], [0.077, 8.246, 18.74]]}, "structure_after_r2SCAN": {"cell_angstrom": [10.5, 10.5, 28.0], "elements": "O O O O O O Si Si Si O O O Si O Si Si Si Si O O O O O Si O O O Si O O Si O O O Si O O O Si O O Si O O O O O Si Si O Si O O O O O Si O O Si O Si O Si Si Si O O Si O O O O Hf Hf O Hf Hf O O Hf O O O Hf O O O O O O O Hf O Hf O O O O O Hf Hf O O O Hf Hf Hf O Hf O Hf O O O Hf O Hf O O O O O Hf O O O O O Hf O O Hf O Hf O O O Hf O O Hf Hf O O O O Sc Ga O O O Sc Ga", "tags": "1100110000001101000110000111010110110110110000010000101110000101010101111222211212222121212221212122212221121111211212122121111222121111111122121111111111", "positions_angstrom": [[0.075, 5.442, 12.536], [3.556, 5.53, 11.05], [2.245, 6.961, 6.153], [9.739, 0.756, 5.367], [1.347, 1.176, 11.324], [7.166, 10.175, 10.207], [4.377, 3.445, 6.935], [8.325, 4.834, 6.715], [2.793, 5.748, 7.082], [3.972, 4.904, 6.302], [1.731, 2.239, 9.005], [9.006, 8.667, 5.694], [6.602, 9.042, 13.398], [0.519, 6.612, 17.666], [6.05, 4.673, 8.943], [7.827, 0.449, 11.458], [5.438, 9.182, 6.771], [8.047, 7.608, 6.492], [8.058, 1.578, 7.137], [3.04, 3.067, 11.157], [3.792, 7.999, 10.491], [2.16, 9.079, 7.904], [0.265, 2.458, 6.943], [9.608, 6.411, 8.726], [4.755, 3.789, 8.495], [7.025, 3.776, 9.847], [0.713, 3.59, 14.438], [0.266, 10.482, 11.29], [3.973, 8.956, 6.096], [8.388, 4.127, 11.947], [6.451, 1.424, 7.015], [7.071, 1.862, 11.737], [3.455, 4.206, 13.466], [10.213, 9.863, 7.574], [9.806, 4.719, 11.314], [0.335, 3.593, 10.759], [1.187, 9.284, 5.496], [5.601, 6.077, 9.597], [3.908, 4.204, 11.929], [9.506, 5.06, 7.828], [9.469, 5.895, 10.249], [0.197, 5.084, 14.091], [5.422, 9.258, 8.414], [1.712, 4.614, 7.553], [3.032, 2.526, 6.821], [6.487, 8.022, 6.365], [5.645, 2.652, 6.303], [4.045, 6.538, 9.87], [9.346, 2.083, 6.277], [3.34, 6.514, 8.394], [2.411, 8.58, 6.368], [6.914, 4.845, 7.562], [7.713, 10.081, 12.823], [8.411, 7.38, 8.1], [0.558, 9.47, 10.052], [9.345, 0.737, 11.053], [1.616, 2.57, 10.581], [0.404, 7.352, 8.497], [8.251, 6.157, 5.778], [1.647, 2.975, 7.576], [6.047, 0.08, 6.211], [4.321, 9.146, 11.498], [5.942, 1.275, 8.548], [6.989, 3.434, 11.41], [10.173, 9.781, 5.953], [5.769, 10.443, 9.441], [8.738, 3.546, 5.793], [4.628, 10.471, 10.584], [0.667, 8.96, 8.518], [5.559, 3.982, 11.965], [3.409, 9.583, 12.731], [7.318, 7.706, 13.982], [5.693, 8.552, 12.154], [1.986, 4.413, 20.987], [8.983, 4.407, 20.993], [0.234, 0.272, 20.696], [0.239, 6.997, 22.089], [7.393, 6.068, 14.994], [7.536, 1.577, 16.435], [7.237, 5.522, 20.709], [1.405, 7.639, 16.147], [7.237, 0.273, 20.702], [5.488, 5.853, 22.52], [0.218, 2.994, 20.505], [3.735, 1.744, 22.088], [10.375, 8.951, 16.778], [1.984, 0.604, 22.506], [0.217, 9.801, 12.743], [5.482, 3.041, 22.473], [3.189, 7.02, 16.961], [1.994, 8.297, 22.452], [3.753, 8.246, 20.5], [0.23, 1.745, 22.088], [9.131, 4.986, 14.682], [3.744, 6.999, 22.088], [2.069, 1.637, 18.022], [8.989, 8.294, 22.466], [7.918, 6.85, 16.665], [1.99, 5.857, 22.512], [1.977, 3.044, 22.455], [5.489, 9.659, 20.984], [9.272, 5.556, 17.588], [8.985, 0.599, 22.513], [3.738, 0.273, 20.694], [5.494, 8.295, 22.463], [7.326, 2.873, 18.168], [7.239, 8.105, 18.374], [5.488, 4.408, 20.996], [8.994, 9.5, 18.865], [3.659, 2.775, 18.383], [2.051, 4.067, 18.946], [9.043, 0.02, 17.014], [5.48, 0.598, 22.511], [5.481, 1.744, 18.072], [5.426, 4.261, 18.63], [7.233, 1.745, 22.095], [4.106, 9.683, 16.633], [8.984, 9.658, 20.986], [4.472, 1.501, 15.34], [8.992, 5.851, 22.517], [3.743, 2.994, 20.507], [9.237, 1.68, 18.213], [3.741, 5.521, 20.704], [5.773, 0.445, 16.516], [3.518, 3.864, 16.671], [7.816, 4.14, 16.674], [0.005, 3.869, 16.925], [8.976, 3.042, 22.471], [7.231, 2.992, 20.51], [1.987, 9.663, 20.98], [8.84, 6.934, 18.953], [0.235, 5.52, 20.703], [3.871, 8.53, 18.283], [5.473, 7.065, 18.181], [0.515, 2.758, 18.484], [2.165, 1.218, 14.257], [1.941, 8.99, 18.749], [7.31, 9.511, 16.839], [4.627, 5.529, 17.113], [5.585, 9.504, 18.878], [0.233, 8.244, 20.503], [7.241, 6.999, 22.095], [3.571, 10.272, 14.588], [7.243, 8.243, 20.505], [5.691, 9.815, 14.512], [9.973, 0.958, 15.39], [5.574, 5.606, 15.45], [2.858, 3.003, 14.851], [0.689, 0.102, 14.279], [0.937, 6.296, 14.842], [8.902, 4.148, 18.957], [1.84, 9.258, 15.039], [9.378, 2.982, 15.57], [0.033, 8.212, 18.628]]}, "run_times": ["melt and quench of 2 cells with the learned potential PET-MAD, 64 runs (154 atoms): 1,962 to 5,348 s each on 4 vCPUs (AMD EPYC, Intel Xeon).", "r²SCAN relaxation, 128 runs (154 atoms): 89 to 797 s each on 16 vCPUs (AMD EPYC, Intel Xeon).", "HSE06 single point, 4 runs (154 atoms): 390 to 873 s each on 16 vCPUs (AMD EPYC, Intel Xeon)."]}